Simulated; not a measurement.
{"formula": "TiSn2O4", "space_group": "P4_2/mbc", "property": "quasiparticle band gap", "method": {"name": "G₀W₀ from r²SCAN with the DFT code's correction for the incomplete basis, without phonons or spin–orbit coupling, but for the values that name the coupling", "program": "The DFT code, with the basis correction from", "known_error": "In our tests on 28 compounds of Ti, V or Cr, G₀W₀ from r²SCAN with the basis correction and the self-energy's diagonal alone missed 9 measured band gaps by 0.3 eV on average (by 6% in the median) and by 0.9 at worst, and was too wide in 7 and too narrow in 2. It lay from 0.27 eV below to 2.61 eV above the 19 measured optical gaps, which excitons can lower, and differed from them by 32% in the median. Spin–orbit coupling was included in 24 of those tests."}, "notes": ["For the gap with spin–orbit coupling, each band edge is moved as the coupling moves it in r²SCAN.", "Excitons absorb light below this gap: by some tens of meV in a covalent semiconductor, by up to several tenths of an eV in an oxide, and by 1 to 4 eV where molecular ions or separate groups, such as NO₂⁻ or VO₄³⁻, hold them.", "Coordinates of k are in the reciprocal axes of the conventional cell."], "structure": {"cell": {"a": 8.535, "c": 5.922}, "sites": [["Ti", "4d", 0, 0.5, 0.25], ["Sn", "8h", 0.148, 0.1633, 0], ["O", "8g", 0.3366, 0.8366, 0.25], ["O", "8h", 0.0979, 0.6191, 0]], "relaxed_in": "r²SCAN", "starting_structure": "a calculated one from the Materials Project"}, "values": {"band_gap_eV": 2.28, "gap_type": "indirect, but nearly direct", "valence_top_at": "near k = (0.3, 0, 0)", "conduction_bottom_at": "Γ", "least_direct_gap_eV": 2.33, "least_direct_gap_at": "Γ", "numerical_error_eV": 0.25, "quasiparticle_weight_at_valence_top": 0.76, "quasiparticle_weight_at_conduction_bottom": 0.71, "gap_between_the_same_states_in_r²SCAN_eV": 1.23, "gap_between_the_same_states_with_bare_exchange_eV": 10.8, "band_gap_with_spin_orbit_eV": 2.27, "valence_top_with_spin_orbit_at": "near k = (0.2, 0, 0)", "least_direct_gap_with_spin_orbit_eV": 2.32}, "measured": ["Measured: band gap 1.5 eV (powder, surface photovoltage spectroscopy).", "Measured: optical gap 1.5 eV (roughly, the onset of the photovoltage, at an unstated temperature, by surface photovoltage spectroscopy, on a powder)."], "ground_state": {"method": "r²SCAN", "program": "dft", "energy_above_hull_meV_per_atom": 23, "band_gap_eV": 1.23, "band_gap_with_spin_orbit_eV": 1.22, "magnetic_order": "none"}, "notes_on_the_results": {"notes": ["At their nearest, the two edges' k-points lie 0.22 Å⁻¹ apart.", "On 32 k-points, with the screening and the empty bands cut off at 100 eV, G₀W₀'s gap is an unconverged 2.52 eV between the final edge states. Extrapolating the mesh, from 16 and 32 points, changes that by 0.00 eV. The DFT code's own correction for the incomplete basis, taken from two further runs on that finer mesh, one without it and one with it and with the program's own choice of bands and screening cutoff, changes it by −0.24 eV. An edge lies between the mesh's points, where the correction is interpolated. The numerical error is about ±0.25 eV, mostly from the basis. The basis's share of that error isn't measured for this crystal, but is taken as 40% of the correction, and at least 0.25 eV.", "The compact d levels of Ti converge very slowly with the basis in GW, so where they form a band edge, the gap rests on the DFT code's correction for that basis, and may be off by a few tenths of an eV. Its accuracy isn't established for Ti, where the error may be larger.", "Spin–orbit coupling changes r²SCAN's gap by under 0.02 eV.", "As is usual, this G₀W₀ takes only the self-energy's diagonal, and linearises the quasiparticle equation. The weights Z are from the runs without the basis correction.", "The DFT code gives the quasiparticle levels and their correction for the basis, and our own scripts extrapolate them in k-points and interpolate them onto a denser mesh of k-points."]}, "run_times": {"this_property": ["G₀W₀@r²SCAN quasiparticle energies with their ground state (28 atoms, 16 k-points, 1,108 bands, 100 eV screening cutoff): 40 s on 16 vCPUs (AMD EPYC).", "G₀W₀@r²SCAN quasiparticle energies with their ground state (28 atoms, 32 k-points, 1,108 bands, 100 eV screening cutoff): 46 s on 60 vCPUs (Intel Xeon).", "r²SCAN single point with band energies, 2 runs (28 atoms, 24 k-points): 23 s (bands at 1 k-point) and 24 s (bands at 5 k-points) on 4 vCPUs (AMD EPYC).", "G₀W₀@r²SCAN quasiparticle energies without the basis correction, with their ground state (28 atoms, 32 k-points, 1,108 bands, 100 eV screening cutoff): 10 min on 4 vCPUs (Intel Xeon).", "G₀W₀@r²SCAN quasiparticle energies with the basis correction, with their ground state (28 atoms, 32 k-points, 699 bands, 100 eV screening cutoff): 10 min on 4 vCPUs (Intel Xeon).", "r²SCAN+SOC single point with band energies (28 atoms, 24 k-points, with a search for the band edges over many further k-points): 34 s on 16 vCPUs (AMD EPYC).", "Together these used 2.5 vCPU-hours."]}}